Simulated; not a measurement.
{"material": "amorphous SiO₂/largely crystalline HfO₂ with an oxide layer of 75% Sm and 25% Ti", "family": "dipole layers between amorphous silica and largely crystalline hafnia", "design": {"dopant": "Ti", "codopant": "Sm", "share": 75}, "added_cations_1e14_per_cm2": {"Sm": 5.44, "Ti": 1.81}, "method": "Learned potentials made this structure. NEP89 quenched the two films, and PET-MAD relaxed them, and then, with every mass set to 25 u, melted the middle of the stack at 5000 K, held it at 3200 K for 4.5 ps, cooled it to 1400 K in 9 ps and then to 100 K, and relaxed it. r²SCAN in our DFT code at 500 eV (PAW, Γ point, dipole correction) then relaxed it for up to 12 steps, towards 0.12 eV/Å. Atoms tagged 0 stayed where the potentials put them, and those tagged 2 moved as one body. The undoped stacks' and crystalline oxides' values were calculated beforehand in our DFT code, with the same PAW files. A threshold shift is the vacuum step of a blank, which is the same stack with a layer of HfO₂, less this stack's. The learned potential is poor for open 4f shells, so it melted Y in place of Sm, and only the DFT relaxation tells the two apart. There Sm is trivalent, with its 4f electrons held in the core, so their levels are left out of the gap.", "check_against_measurements": "This method missed its check: for six elements, differences between mean shifts were 0.32 V off, where 0.25 was allowed and predicting no change gives 0.44. That supports a large change's direction, and not its size. The other quantities are unchecked. No measured shift was compared for Sm. Measured with Ti alone, in other stacks: about +0.25 V for 1 nm of its oxide (Maeng et al., Applied Physics Letters 96, 082905, 2010).", "limits": "There is no silicon channel, gate metal or fixed charge, and the layer was put at the interface by hand. The potentials have no explicit long-range electrostatics. PET-MAD's energies favour large dipoles more than r²SCAN's do, so it probably exaggerates differences between layers. The slab's free faces can set its gap. The melt's height is fixed by an assumed volume for each oxide, which the added thickness mostly repeats.", "note": "This is one small glass. Its step scatters from glass to glass by 0.6 to 1.2 V, depending on the layer, so only the mean of many is a prediction. A state's shares are as our DFT code divides it among the atoms, and another division would give other shares.", "caution": "Some of these results are doubtful; see the notes after them.", "zero_of_the_shifts": "The blank only adds HfO₂ to HfO₂, which should shift nothing, yet its vacuum step lies 0.26 ± 0.05 V from that of the stack with no layer, for an unknown cause. So the zero of these shifts is unsure by about that much, and those from the blank were mostly more negative than the measured ones.", "threshold_shift_of_all_cells_V": {"mean": -0.375, "standard_error": 0.073, "cells": 128, "mean_from_the_stack_with_no_layer": -0.11}, "r2SCAN": {"vacuum_step_hafnia_less_silica_eV": -0.732, "slab_gap_eV": 3.036, "highest_filled_state_shares": {"O": 0.94, "Si": 0.0, "Hf": 0.05, "Ti": 0.0, "Sm": 0.01}, "lowest_empty_state_shares": {"O": 0.22, "Si": 0.01, "Hf": 0.02, "Ti": 0.7, "Sm": 0.04}, "threshold_shift_V": -0.637, "largest_force_left_eV_per_angstrom": 0.111, "dopants": {"Sm": {"effective_coordination_number": 5.12, "oxygen_bond_angstrom": 2.347, "share_of_its_oxygens_on_Si": 0.45, "share_of_its_oxygens_on_Hf": 0.68}, "Ti": {"effective_coordination_number": 5.19, "oxygen_bond_angstrom": 1.914, "share_of_its_oxygens_on_Si": 0.27, "share_of_its_oxygens_on_Hf": 0.82}}, "Si_O_Si_bridges": 40, "oxygens_on_one_Si": 16, "O_O_bonds": 0}, "structure_from_the_learned_potentials": {"cell_angstrom": [10.5, 10.5, 29.0], "elements": "O O Si O O O O Si Si O O Si O O O Si O O Si Si Si O O Si O O O Si O O Si Si O O O O O Si Si O O O Si Si O O Si O O Si O O O O O O O O O Si O Si Si O O O O Si Si O O Si Hf O O O Hf Hf O O O Hf O Hf O Hf Hf O O Hf Hf O O O O Hf O O O O Hf Hf O Hf Hf O O O O O O O O O Hf Hf Hf Hf O O O O O Hf O O Hf O O O O Hf O O O Hf Hf O O O Hf O O O O O Ti O Sm O O Sm Sm O O O O Sm Ti O O O O Sm Sm", "tags": "100010111010110001101101111100110011101101010001000101011110010100001000112212121111212222222122211212122112112211121222122111111112122211221221111111111111111111111", "positions_angstrom": [[8.053, 9.39, 12.728], [0.514, 7.755, 7.945], [7.578, 5.099, 5.983], [5.448, 2.96, 7.338], [8.824, 1.22, 13.485], [6.96, 9.418, 5.766], [0.137, 2.905, 19.586], [9.219, 5.862, 11.113], [3.117, 0.256, 9.481], [1.35, 4.02, 5.399], [3.807, 7.505, 10.706], [0.034, 3.964, 6.383], [2.038, 0.787, 10.579], [6.232, 8.471, 11.004], [3.249, 5.728, 5.629], [6.077, 6.374, 8.237], [7.47, 6.648, 5.41], [9.878, 5.973, 9.66], [2.019, 1.51, 12.023], [3.808, 7.034, 6.393], [3.906, 3.891, 11.251], [3.284, 2.618, 12.026], [5.039, 7.69, 5.565], [7.788, 8.715, 11.296], [2.958, 5.168, 11.635], [8.242, 9.616, 10.036], [7.803, 1.703, 10.353], [2.529, 0.8, 17.075], [6.71, 7.757, 7.67], [0.316, 5.029, 7.575], [7.956, 0.528, 9.26], [4.677, 8.78, 11.207], [4.504, 6.445, 7.767], [2.979, 3.756, 7.47], [7.426, 9.924, 15.237], [4.32, 10.033, 10.255], [6.657, 1.827, 15.148], [4.164, 3.02, 8.294], [8.495, 10.209, 14.048], [10.028, 5.049, 12.248], [4.05, 3.232, 5.146], [1.992, 6.136, 9.345], [5.555, 2.891, 5.731], [1.938, 3.835, 16.053], [9.461, 0.794, 8.577], [3.743, 1.508, 8.703], [9.966, 0.881, 7.048], [6.059, 6.015, 9.827], [0.534, 10.145, 6.735], [2.902, 4.169, 5.879], [2.411, 9.718, 8.475], [5.422, 4.122, 11.831], [6.595, 4.036, 5.219], [4.08, 0.933, 17.48], [0.008, 2.388, 6.771], [8.6, 7.314, 11.393], [1.625, 0.468, 18.345], [1.225, 4.545, 17.343], [2.022, 2.209, 16.353], [0.559, 6.25, 8.586], [9.084, 4.483, 5.818], [6.392, 5.361, 11.269], [1.488, 8.949, 7.389], [4.206, 3.819, 9.686], [8.576, 0.774, 6.238], [6.12, 1.372, 5.556], [6.996, 5.216, 7.519], [7.029, 0.372, 6.492], [2.493, 6.586, 10.821], [2.605, 8.134, 6.503], [6.599, 0.377, 8.117], [6.583, 7.89, 6.046], [3.585, 9.703, 14.394], [5.968, 6.902, 18.053], [6.453, 5.675, 23.845], [1.534, 0.427, 22.039], [6.723, 7.968, 16.49], [2.645, 9.174, 22.321], [7.224, 4.24, 14.539], [9.311, 3.925, 21.841], [5.471, 0.085, 19.696], [7.739, 3.048, 16.38], [1.351, 7.135, 11.764], [1.9, 3.964, 19.42], [4.011, 2.177, 23.81], [4.611, 5.511, 17.33], [0.058, 0.423, 23.427], [4.064, 0.427, 21.845], [9.259, 2.176, 23.801], [2.648, 2.176, 22.33], [7.895, 5.674, 22.318], [9.258, 5.679, 23.797], [6.454, 9.17, 23.846], [0.935, 7.674, 17.42], [1.202, 2.175, 23.854], [5.31, 0.421, 23.43], [4.061, 3.924, 21.846], [0.138, 8.798, 19.854], [8.658, 7.4, 17.656], [6.78, 3.922, 22.039], [1.783, 7.459, 19.319], [5.308, 7.422, 23.424], [4.42, 1.005, 14.941], [5.309, 3.923, 23.431], [7.897, 2.174, 22.323], [8.075, 5.699, 20.211], [2.34, 5.703, 20.251], [1.531, 3.925, 22.04], [6.791, 1.617, 17.615], [8.731, 4.426, 17.695], [9.308, 7.423, 21.834], [6.781, 0.423, 22.036], [1.162, 3.858, 14.635], [5.803, 3.972, 16.752], [7.399, 0.331, 19.121], [0.056, 3.924, 23.429], [10.05, 5.981, 17.168], [2.645, 5.676, 22.324], [1.201, 5.677, 23.848], [9.313, 0.428, 21.839], [9.354, 0.442, 18.752], [4.059, 7.422, 21.84], [6.454, 2.171, 23.85], [0.782, 8.488, 15.606], [10.498, 6.035, 19.192], [2.07, 10.191, 15.946], [0.386, 0.33, 19.829], [7.721, 9.001, 20.155], [0.066, 6.577, 15.259], [3.731, 4.031, 18.513], [2.654, 2.254, 20.196], [0.056, 7.424, 23.421], [3.382, 4.529, 15.76], [1.528, 7.425, 22.029], [4.011, 9.172, 23.796], [7.895, 9.173, 22.316], [8.915, 3.871, 19.686], [2.821, 8.966, 20.163], [6.779, 7.424, 22.028], [1.203, 9.171, 23.846], [8.986, 7.491, 19.688], [9.26, 9.175, 23.791], [4.009, 5.677, 23.801], [7.718, 2.31, 20.104], [7.915, 4.757, 11.071], [3.481, 7.086, 18.289], [6.786, 5.987, 14.316], [6.656, 9.6, 17.65], [1.175, 5.852, 13.49], [7.914, 7.115, 15.042], [5.041, 9.144, 15.736], [4.641, 2.028, 19.331], [0.364, 1.574, 14.576], [4.408, 9.146, 12.734], [9.985, 9.787, 14.68], [2.216, 0.572, 13.324], [9.48, 2.36, 15.939], [8.933, 2.687, 11.868], [5.93, 0.404, 16.145], [0.572, 2.221, 12.253], [6.34, 6.326, 12.55], [5.463, 6.409, 15.516], [2.248, 8.029, 14.438], [4.931, 8.428, 19.568], [5.025, 3.153, 14.8]]}, "structure_after_r2SCAN": {"cell_angstrom": [10.5, 10.5, 29.0], "elements": "O O Si O O O O Si Si O O Si O O O Si O O Si Si Si O O Si O O O Si O O Si Si O O O O O Si Si O O O Si Si O O Si O O Si O O O O O O O O O Si O Si Si O O O O Si Si O O Si Hf O O O Hf Hf O O O Hf O Hf O Hf Hf O O Hf Hf O O O O Hf O O O O Hf Hf O Hf Hf O O O O O O O O O Hf Hf Hf Hf O O O O O Hf O O Hf O O O O Hf O O O Hf Hf O O O Hf O O O O O Ti O Sm O O Sm Sm O O O O Sm Ti O O O O Sm Sm", "tags": "100010111010110001101101111100110011101101010001000101011110010100001000112212121111212222222122211212122112112211121222122111111112122211221221111111111111111111111", "positions_angstrom": [[7.879, 9.526, 12.762], [0.514, 7.755, 7.945], [7.578, 5.099, 5.983], [5.448, 2.96, 7.338], [8.652, 1.408, 13.446], [6.96, 9.418, 5.766], [-0.148, 3.351, 19.535], [9.221, 6.037, 11.131], [3.048, 0.301, 9.484], [1.35, 4.02, 5.399], [3.842, 7.572, 10.608], [0.034, 3.964, 6.383], [1.922, 0.932, 10.474], [6.198, 8.607, 10.927], [3.249, 5.728, 5.629], [6.077, 6.374, 8.237], [7.47, 6.648, 5.41], [9.857, 6.046, 9.655], [1.943, 1.629, 11.934], [3.808, 7.034, 6.393], [3.909, 3.971, 11.217], [3.233, 2.719, 11.979], [5.039, 7.69, 5.565], [7.731, 8.855, 11.312], [3.002, 5.274, 11.586], [8.251, 9.758, 10.094], [7.728, 1.853, 10.213], [2.395, 1.166, 16.987], [6.71, 7.757, 7.67], [0.316, 5.029, 7.575], [7.937, 0.6, 9.235], [4.644, 8.845, 11.216], [4.504, 6.445, 7.767], [2.979, 3.756, 7.47], [7.228, 10.216, 15.22], [4.202, 10.141, 10.367], [6.443, 2.144, 15.072], [4.164, 3.02, 8.294], [8.31, 10.42, 14.034], [10.044, 5.263, 12.256], [4.05, 3.232, 5.146], [2.003, 6.127, 9.31], [5.555, 2.891, 5.731], [1.69, 4.213, 16.001], [9.461, 0.794, 8.577], [3.743, 1.508, 8.703], [9.966, 0.881, 7.048], [6.03, 6.058, 9.817], [0.534, 10.145, 6.735], [2.902, 4.169, 5.879], [2.411, 9.718, 8.475], [5.41, 4.218, 11.846], [6.595, 4.036, 5.219], [3.944, 1.236, 17.397], [0.008, 2.388, 6.771], [8.601, 7.488, 11.4], [1.412, 0.921, 18.216], [0.908, 4.883, 17.264], [2.014, 2.62, 16.277], [0.559, 6.25, 8.586], [9.084, 4.483, 5.818], [6.352, 5.49, 11.287], [1.488, 8.949, 7.389], [4.244, 3.844, 9.667], [8.576, 0.774, 6.238], [6.12, 1.372, 5.556], [6.996, 5.216, 7.519], [7.029, 0.372, 6.492], [2.524, 6.666, 10.751], [2.605, 8.134, 6.503], [6.599, 0.377, 8.117], [6.583, 7.89, 6.046], [3.465, 9.907, 14.305], [5.719, 7.232, 17.951], [6.188, 6.146, 23.754], [1.269, 0.898, 21.948], [6.548, 8.31, 16.461], [2.38, 9.645, 22.23], [7.054, 4.563, 14.547], [9.046, 4.396, 21.749], [5.284, 0.58, 19.653], [7.524, 3.385, 16.288], [1.404, 7.304, 11.655], [1.604, 4.416, 19.343], [3.746, 2.648, 23.718], [4.32, 5.94, 17.187], [-0.206, 0.895, 23.335], [3.799, 0.899, 21.754], [8.994, 2.648, 23.709], [2.383, 2.648, 22.239], [7.63, 6.145, 22.226], [8.993, 6.151, 23.705], [6.189, 9.641, 23.754], [0.637, 8.098, 17.395], [0.937, 2.646, 23.762], [5.044, 0.892, 23.339], [3.796, 4.395, 21.755], [-0.091, 9.248, 19.777], [8.404, 7.812, 17.611], [6.515, 4.394, 21.947], [1.564, 7.901, 19.248], [5.043, 7.893, 23.332], [4.245, 1.244, 14.828], [5.044, 4.394, 23.34], [7.632, 2.645, 22.232], [7.818, 6.166, 20.129], [2.096, 6.154, 20.168], [1.266, 4.396, 21.948], [6.583, 1.976, 17.515], [8.446, 4.823, 17.587], [9.044, 7.895, 21.743], [6.516, 0.894, 21.944], [0.88, 4.097, 14.61], [5.446, 4.281, 16.674], [7.191, 0.755, 19.044], [-0.209, 4.396, 23.337], [9.768, 6.376, 17.092], [2.38, 6.148, 22.232], [0.936, 6.148, 23.756], [9.048, 0.9, 21.747], [9.151, 0.906, 18.73], [3.794, 7.893, 21.748], [6.189, 2.642, 23.758], [0.641, 8.806, 15.574], [10.238, 6.42, 19.11], [1.883, 10.58, 15.847], [0.22, 0.777, 19.744], [7.473, 9.425, 20.069], [-0.08, 6.926, 15.225], [3.39, 4.522, 18.363], [2.401, 2.723, 20.096], [-0.209, 7.895, 23.329], [3.015, 5.092, 15.585], [1.263, 7.896, 21.937], [3.746, 9.644, 23.704], [7.63, 9.645, 22.224], [8.645, 4.336, 19.603], [2.556, 9.44, 20.062], [6.514, 7.895, 21.937], [0.938, 9.643, 23.754], [8.776, 7.943, 19.621], [8.995, 9.646, 23.7], [3.744, 6.148, 23.71], [7.399, 2.798, 19.984], [7.892, 4.956, 11.12], [3.195, 7.516, 18.138], [6.643, 6.302, 14.292], [6.41, 9.954, 17.632], [1.241, 6.145, 13.549], [7.776, 7.4, 15.065], [4.857, 9.44, 15.723], [4.518, 2.598, 19.246], [0.24, 1.802, 14.588], [4.38, 9.13, 12.764], [9.788, 10.001, 14.665], [2.146, 0.642, 13.18], [9.238, 2.628, 15.917], [8.87, 2.855, 11.779], [5.702, 0.734, 16.094], [0.533, 2.375, 12.2], [6.213, 6.521, 12.494], [5.278, 6.745, 15.402], [2.145, 8.293, 14.457], [4.757, 8.886, 19.484], [4.746, 3.463, 14.662]]}, "notes_on_the_results": {"known_limit": "Where our DFT code holds a lanthanide's 4f shell in the core, it uses pslibrary's PAW files with an added f projector. That projector was set by agreement with VASP, so a repeat in VASP isn't wholly independent. "}, "run_times": ["melt and quench of 2 cells with the learned potential PET-MAD, 64 runs (165 atoms): 2,816 to 5,030 s each on 4 vCPUs (AMD EPYC, Intel Xeon).", "r²SCAN relaxation in our DFT code, 128 runs (165 atoms): 167 to 1,316 s each on 16 vCPUs (AMD EPYC, Intel Xeon).", "HSE06 single point in our DFT code, 4 runs (165 atoms): 504 to 948 s each on 16 vCPUs (AMD EPYC, Intel Xeon)."]}